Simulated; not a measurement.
{"formula": "BaSr2Ga4", "space_group": "Immm", "property": "optical response and colour of a metal", "method": {"name": "r²SCAN", "program": "dft", "known_error": "In our tests on 21 metals, its reflectance near 633 nm missed the measured one by 4 percentage points in the median, but by 19 to 28 in copper, TiN and AuAl₂, and in an earlier test by 38 in VN."}, "notes": ["The spectrum is that of independent particles, without local fields or spin–orbit coupling. The free electrons' damping isn't calculated, but taken as 0.1 eV. The transitions between bands are smeared by 0.1 eV, and their lifetimes, which would smooth peaks and dips, are left out.", "A reflectance is a flat surface's at normal incidence, and the colour is that of its mirror reflection in daylight. They and ε are means over polarisations. The film is free-standing and has that mean ε, and the sunlight is AM1.5G. The sphere is far smaller than the wavelength, and a value for a range is a mean over photon energy. The dip is the lowest clear local minimum from 390 to 750 nm, and its place is only rough.", "The lowest plasmon is taken as the first energy at which ε₁ rises through zero with an ε₂ under 2, or under 5 if that zero is sharp. The strongest peak of energy loss can lie far higher. Over 8 eV ε₁ often grazes zero, so the plasmon can be many eV wide, and another zero could have counted. Its energy hasn't been tested against measurement."], "structure": {"cell": {"a": 4.408, "b": 4.972, "c": 19.357}, "sites": [["Ba", "2a", 0, 0, 0], ["Sr", "4j", 0.5, 0, 0.1843], ["Ga", "4i", 0, 0, 0.432], ["Ga", "4j", 0.5, 0, 0.3654]], "relaxed_in": "r²SCAN", "starting_structure": "a calculated one from the Alexandria database"}, "values": {"unscreened_plasma_energy_of_free_electrons_eV": 2.47, "least_unscreened_plasma_energy_over_polarisations_eV": 1.95, "polarisation_of_plasmon_and_onset": "along a", "lowest_plasmon_eV": 10.54, "interband_onset_eV": null, "reflectance_percent": {"450 nm": 42, "550 nm": 40, "633 nm": 46, "650 nm": 46}, "permittivity_at_633_nm": {"ε1": -0.1, "ε2": 14}, "dip_in_reflectance": {"wavelength_nm": 530, "reflectance_percent": 39}, "interband_ε2": {"0.5 eV": 25, "0.75 eV": 20, "1 eV": 18, "1.25 eV": 18, "1.5 eV": 18, "2 eV": 13, "3 eV": 10, "5 eV": 5.6}, "plasmonic_quality_−ε1/ε2_at_633_nm": 0.01, "colour_CIELAB": {"L*": 71, "a*": 5, "b*": 0, "C*": 5}, "sunlight_absorbed_by_an_opaque_piece_percent": 54, "daylight_through_a_10_nm_film_percent": 37, "width_of_hyperbolic_range_eV": 0.0, "absorption_of_a_small_sphere_in_water_um2_per_um3": {"400 to 700 nm": 18, "700 to 1350 nm": 6.3}, "mean_interband_ε2_from_800_to_2500_nm": 19}, "ground_state": {"method": "r²SCAN", "program": "dft", "energy_above_hull_meV_per_atom": 31, "magnetic_order": "none"}, "notes_on_the_results": {"notes": ["The free electrons' plasma energy is 2.47 eV (3.2 along a, 2.1 along b and 1.9 along c). The plasmon is given for light polarised along a, where the crystal conducts best. That polarisation's ε₁ first rises through zero at 0.61 eV, but with an ε₂ of 32 that is too damped to count as a plasmon. The lowest zero that is sharp, or has little loss, is the plasmon at 10.54 eV.", "For light polarised along a, the ε₂ of the transitions between bands is already over 1 at 0.3 eV, the lowest energy that is looked at, so no onset is given. A clear window, in which it stays under 1 just above the plasmon, is looked for only where the plasmon lies under 5 eV.", "At 633 nm, by axis, ε is −1.5 + 14i along a, 3.4 + 7.7i along b and −2.2 + 18i along c. Depending on the polarisation, it reflects 50% along a, 32% along b and 55% along c, a contrast of 23 points.", "The absorption of a small sphere of it in water has no strong, clear peak between 0.5 and 5 eV, but rises to 99 μm² per μm³ by 5 eV. The sphere's plasmon needs ε₁ near −3.5 and a small ε₂.", "From 2.27 eV to 5.03 eV, ε₁ is negative for one polarisation and positive for another, and that is the widest of several such stretches. But to count as hyperbolic it has to be larger in size than ε₂ in both, and no such range is 0.05 eV wide. Within that stretch it comes nearest at 3.36 eV, where ε is −4.9 + 7.8i along a, 4.7 + 7.2i along b and −2.5 + 10i along c."]}, "run_times": {"this_property": ["r²SCAN single point with independent-particle optics (7 atoms, 320 k-points, 73 empty bands): 22 min on 4 vCPUs (AMD EPYC)."]}}